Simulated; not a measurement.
{"formula": "PbBi6O12", "space_group": "R-3", "property": "Bader charges", "method": {"name": "r²SCAN, with Bader's analysis of the density", "program": "our DFT code", "known_error": "In our tests on over 100 crystals, our DFT code's and VASP's mean charges of an element differed by 0.01 e in the median, and by about 0.3 e at most, in perchlorates, where our DFT code's match a calculation with all the electrons."}, "notes": ["A Bader charge is not an oxidation state: in a salt it's usually smaller, and in an alloy it also counts how the atoms share the space.", "Our own script averages the atoms' charges, and gives any maximum of the density on a bond between two like atoms of a non-metal or metalloid to those atoms.", "Electrons between the atoms, as in an electride, count as an atom's unless the density has a maximum there.", "The values leave out spin–orbit coupling.", "The remaining notes are on the crystal's structure and ground state.", "Without a U, r²SCAN can turn an insulating oxide or halide with moments into a metal.", "r²SCAN can give a metal moments that are too large, or that the real one lacks, and can choose the wrong order."], "caution": "The crystal's structure or ground state is in some doubt; see the notes after the results.", "structure": {"cell": {"a": 10.296, "c": 9.598}, "sites": [["Pb", "3a", 0, 0, 0], ["Bi", "18f", 0.0456, 0.247, 0.6604], ["O", "18f", 0.0374, 0.2064, 0.3837], ["O", "18f", 0.041, 0.1984, 0.8837]], "relaxed_in": "r²SCAN", "starting_structure": "a calculated one from the Alexandria database"}, "values": {"mean_charges_e": {"Pb": 2.16, "Bi": 2.03, "O": -1.19}, "mean_basin_volumes_Å3": {"Pb": 14.1, "Bi": 17.7, "O": 14.4}}, "ground_state": {"method": "r²SCAN", "program": "our DFT code", "energy_above_hull_meV_per_atom": 87, "magnetic_order": "ferromagnetic", "kind_of_order_is_decided_in_this_method": false}, "notes_on_the_results": {"notes": ["The remaining notes are on the crystal's structure and ground state.", "The magnetic order is undecided, since the lowest states are too close to rank with confidence.", "The ground state's Fermi level lies about 0.3 eV below a gap of about 1.9 eV, with 2 holes between them for every 19 atoms.", "By the formula's charges, its Bi has a partly filled s shell, so in the real crystal those ions may split into two valences, and have no moments. In our tests the lowest forms of BaBiO₃, SrBiO₃ and BiO₂ had two Bi sites and no moments."]}, "run_times": {"this_property": ["Our DFT code, r²SCAN single point with Bader charges (19 atoms, 325 k-points, spin-polarised): 48 s on 16 vCPUs (Intel Xeon)."]}}